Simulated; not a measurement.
{"material": "MoSe₂ on WSe₂, antiparallel, with added electrons or holes", "series": ["MoSe₂ on WSe₂, antiparallel: the density of added electrons changes"], "method": "Plane-wave PAW DFT in VASP, for free-standing layers, in r²SCAN+rVV10, rev-vdW-DF2, rev-vdW-DF2 with spin–orbit coupling and LDA at 380 eV and 27×27 k-points. Each method's structures were relaxed with no field or carriers, and their atoms are held, so only the electrons respond. Electrons are added, or for a negative density taken away, with Fermi–Dirac fillings at 300 K and a truncated Coulomb interaction. So their field is the same on both sides, as between two distant, equal gates. A point is null where that field would pull the electrons out into the vacuum. Energies are the electrons' free energies. There is no magnetism, and spin–orbit coupling only where it's named, though it can decide which valleys the carriers fill. VASP's BRMIX warning comes at the first mixing, since the runs start from neutral atoms. With added electrons, the band edge is also sought between the k-points, every 0.02 Å⁻¹ along the lines of symmetry. Each layer's type of structure is assumed, and it may never have been made in that form. The layers are strained to one lattice, with no moiré. The FFT grids are set by hand, so that compared runs share them, and VASP warns wherever one is under its accurate size.", "definitions": "A stacking's letters are its planes' sites from the bottom, with capitals for the anions and a space between layers. Two layers are parallel if the sites run the same way from the first plane of each to its second. In the eclipsed stacking the facing anions lie over each other, and the hollow ones are a third and two thirds of the cell's long diagonal from it. The bridge lies midway between the hollows. The potential's step is the electrostatic potential in the vacuum above less that below, and so is positive where the dipole points up. With carriers, each side's sloping potential is carried on to the plane midway between the outermost atoms. Each list runs over the stated points.", "known_errors": ["Against measurements, r²SCAN+rVV10's mean absolute error, as a share of their mean, is 38% for the steps of MoS₂'s and WSe₂'s bilayers with up to 5×10¹² carriers/cm² (Deb et al., arXiv:2206.12215; 9 values, mostly too high; 82% in changes between like cases, with 8 of 13 the right way; mark missed). The marks are our own, and were set beforehand. In rev-vdW-DF2 with spin–orbit coupling the error is 52%, with 13 of those changes the right way. Those devices had one gate, where this calculation has two, and their authors warn that the probe underestimates the step under a gate.", "With the atoms held, the lattice's own response is missing."], "added_electrons_1e13_per_cm2": [-3, -1, -0.3, 0, 0.3, 1, 3], "first hollow (AbA BaB)": {"potential's_step_mV": {"r²SCAN+rVV10": [-91.9, -56.1, -41.4, -34.7, -59.7, -108.8, -189.4], "LDA": [-67.1, -52.0, -47.0, -44.8, -52.1, -67.8, -105.2]}, "carriers'_share_on_each_layer_from_the_bottom": {"r²SCAN+rVV10": [[0.59, 0.41], [0.6, 0.4], [0.61, 0.39], null, [0.05, 0.95], [0.1, 0.9], [0.22, 0.78]], "LDA": [[0.54, 0.46], [0.54, 0.46], [0.54, 0.46], null, [0.32, 0.68], [0.33, 0.67], [0.35, 0.65]]}, "Fermi_level_over_the_carriers'_band_edge_meV": {"r²SCAN+rVV10": [-52.0, -1.0, 38.0, null, -38.0, -8.0, 9.0], "LDA": [-52.0, 0.0, 38.0, null, -65.0, -31.0, 5.0]}}, "second hollow (AbA CbC)": {"potential's_step_mV": {"r²SCAN+rVV10": [-107.4, -64.0, -43.5, -33.2, -62.8, -127.5, -233.1], "LDA": [-90.6, -60.1, -47.5, -41.5, -51.7, -73.3, -121.5]}, "carriers'_share_on_each_layer_from_the_bottom": {"r²SCAN+rVV10": [[0.61, 0.39], [0.64, 0.36], [0.66, 0.34], null, [0.01, 0.99], [0.03, 0.97], [0.17, 0.83]], "LDA": [[0.59, 0.41], [0.61, 0.39], [0.62, 0.38], null, [0.28, 0.72], [0.3, 0.7], [0.33, 0.67]]}, "Fermi_level_over_the_carriers'_band_edge_meV": {"r²SCAN+rVV10": [-40.0, 8.0, 45.0, null, -33.0, 2.0, 26.0], "LDA": [-27.0, 16.0, 52.0, null, -70.0, -36.0, -2.0]}}, "energies_meV_per_cell": {"the second hollow (AbA CbC) over the first hollow (AbA BaB)": {"r²SCAN+rVV10": [22.08, 21.73, 21.56, 21.47, 21.47, 21.52, 21.94], "LDA": [37.65, 36.69, 36.25, 36.05, 36.2, 36.51, 37.25]}, "the bridge over the first hollow (AbA BaB)": {"r²SCAN+rVV10": [23.98, 23.48, 23.23, 23.11, 23.11, 23.14, 23.32], "LDA": [34.82, 33.64, 33.11, 32.87, 32.96, 33.13, 33.45]}}, "r²SCAN+rVV10_structure_of_the_first_hollow": {"cell_A": [[2.8602, -1.6514, 0.0], [2.8602, 1.6514, 0.0], [0.0, 0.0, 24.0]], "fractional_positions": {"Se": "0.0000 0.0000 0.2933; 0.0000 0.0000 0.4323; 0.3333 0.3333 0.5682; 0.3333 0.3333 0.7066", "W": "0.3333 0.3333 0.3628", "Mo": "0.0000 0.0000 0.6375"}}, "run_times": ["r²SCAN+rVV10 relaxation in VASP, 8 runs (3 to 6 atoms): 43 to 692 s each on 8 vCPUs (AMD EPYC).", "r²SCAN+rVV10 relaxation in VASP, 5 runs (3 to 6 atoms): 89 to 222 s each on 16 vCPUs (AMD EPYC, Intel Xeon).", "r²SCAN+rVV10 single point with carriers in VASP, 15 runs (6 atoms): 77 to 292 s each on 32 vCPUs (AMD EPYC, Intel Xeon).", "r²SCAN+rVV10 single point and bands with carriers in VASP, 6 runs (6 atoms): 111 to 209 s each on 32 vCPUs (AMD EPYC, Intel Xeon).", "rev-vdW-DF2 relaxation in VASP, 11 runs (3 to 6 atoms): 31 to 251 s each on 8 vCPUs (AMD EPYC, Intel Xeon).", "rev-vdW-DF2 single point with carriers in VASP, 8 runs (6 atoms): 68 to 129 s each on 16 vCPUs (AMD EPYC).", "rev-vdW-DF2 single point and bands with carriers in VASP, 6 runs (6 atoms): 108 to 209 s each on 16 vCPUs (AMD EPYC, Intel Xeon).", "rev-vdW-DF2 single point with carriers in VASP, 7 runs (6 atoms): 71 to 118 s each on 32 vCPUs (AMD EPYC, Intel Xeon).", "rev-vdW-DF2 single point with carriers and spin–orbit coupling in VASP, 15 runs (6 atoms): 325 to 1,316 s each on 32 vCPUs (AMD EPYC, Intel Xeon).", "rev-vdW-DF2 single point and bands with carriers and spin–orbit coupling in VASP, 6 runs (6 atoms): 302 to 873 s each on 32 vCPUs (AMD EPYC, Intel Xeon).", "LDA relaxation in VASP, 11 runs (3 to 6 atoms): 19 to 292 s each on 8 vCPUs (AMD EPYC, Intel Xeon).", "LDA single point with carriers in VASP, 8 runs (6 atoms): 47 to 107 s each on 16 vCPUs (AMD EPYC, Intel Xeon).", "LDA single point and bands with carriers in VASP, 6 runs (6 atoms): 87 to 180 s each on 16 vCPUs (AMD EPYC, Intel Xeon).", "LDA single point with carriers in VASP, 7 runs (6 atoms): 57 to 223 s each on 32 vCPUs (AMD EPYC, Intel Xeon)."]}